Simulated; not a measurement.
{"title": "Selective deposition: binding and first reactions of SiMe₃(OMe) [methoxytrimethylsilane] on bare Mo(110)", "notation": "A star marks what is bound to the surface. Me is methyl and OMe is methoxo.", "series": [{"series": "Selective deposition: SiMe₃(OMe) [methoxytrimethylsilane] on each surface", "what_changes": "the surface"}, {"series": "Selective deposition: each inhibitor on bare Mo(110)", "what_changes": "the inhibitor"}], "method": {"slab": "The slab was cut from the bulk crystal, with 4 atomic layers. The lowest 2 are held at the bulk's places. For this record DFT relaxed all but the 32 held atoms of the slab's 64 (Mo₆₄), in a periodic cell of 10.89 by 10.89 Å at 109° (1.12 nm²) that is 27.5 Å high.", "dft": "Plane-wave PAW DFT, with a cutoff of 540 eV (around which the plane waves fade out), a 3×3 mesh of k-points centred on Γ, Gaussian smearing of 0.2 eV and a dipole correction. Each gas is one molecule in a box, at the same cutoff. Structures were converged on r²SCAN+rVV10's own forces, to 0.03 eV/Å unless a doubt says otherwise, by our optimiser, in which a learned potential only chooses the next point. Each energy is then a single point with a search for lower electronic states, magnetic ones included. The values in optB88-vdW, rev-vdW-DF2 and RPBE are such single points on r²SCAN+rVV10's structures, and not those methods' own minima or saddles. RPBE has no dispersion term, so can put a state that dispersion binds, as it does a large adsorbed molecule, far too high.", "search_for_poses": "Poses of the whole molecule were proposed by the learned potential PET-MAD-S 1.6.0 and another learned potential, from 240 starts and by brief heating. DFT relaxed 6 of the lowest. The bound state is the lowest that stayed whole, of those and of the reactions' own starts, and a lower one may exist.", "search_for_reactions": "The sorts of reaction were chosen by rule, from the molecule's groups and the face's sites. Each was searched with the potential PET-MAD (PET-MAD-S 1.6, learned from r²SCAN without spin), with D3(BJ) added, from many docked starts at a few sites of each kind and from the lowest poses, by climbing from half-made bonds and by driving them. DFT followed the likeliest paths of the likeliest sorts, going by their tops and by how firmly their products are held. A product is its own path's, and a lower one may lie at another site. A saddle has a negative curvature in DFT, and was followed down on both sides. No barrier was searched for between the gas, the bound state and a path's own start. A lower path, or another reaction altogether, may exist.", "warnings": "The optimiser's points go through the program's interface for dynamics, which can warn of a trajectory's energy whenever the search jumps to an unrelated structure. A real change of electronic state at a given structure shows against its single point, and is then listed as a doubt.", "states": "All of these are r²SCAN+rVV10's, unless a key names another method. An atom's number is its place in the cell, and a bonded neighbour is any atom within about 1.3 times the sum of the covalent radii, which at a saddle can be a mere contact. Energies count from the surface before the step, with any arriving gas far away. An imaginary wavenumber is from DFT's curvature along a direction that the optimiser's model gave, so its size is a lower limit. Where a molecule has no bound empty level, its LUMO is a state of its box. A d band's centre is taken from 10 eV below the Fermi level to 5 eV above. The dipole is the whole cell's, and is positive where its positive end is on top. Lists of vibrations hold the other atoms still, and so can give a smaller imaginary one. Positions are those of the molecule and the atoms that hold it, with the vacuum along +z."}, "known_errors": ["This method's transition states missed our check against measurements: r²SCAN+rVV10 put 18 of 19, mostly of small molecules on silicon and metals, lower against the gas than experiments do, and was off by 0.38 eV on average (76% of their mean size, or 3.7 decades in a rate at 250 °C), and rev-vdW-DF2 by 0.30 eV (59%). A second check judged r²SCAN+rVV10's mean errors by pass marks that we fixed beforehand. Its measurements are mostly of small molecules, and its desorptions mostly of weakly bound ones, near 200 K. The 55 free-energy barriers to desorption from metals were 22% off, mostly too high, which passes, but is no better than guessing one value for all (rev-vdW-DF2 was 30% off, mostly too low, and misses). Without Au and Ag r²SCAN+rVV10's error is 32%, which would miss. The 31 on bare oxides and graphite were 18% off, which passes (rev-vdW-DF2 was 29% off, and misses). The 20 prefactors of desorption were 1.5 decades off, mostly too high, which only just passes, but is no better than guessing one value for all. The 16 free-energy barriers to a first reaction on metals were 26% off, mostly too low, which misses (rev-vdW-DF2 was 26% off, mostly too low, and misses). The 14 free-energy barriers to a layer's decomposition on metals were 51% off, mostly too high, which misses, and is no better than guessing one value for all (rev-vdW-DF2 was 50% off, and misses). The worst was four times too high, in a perfect layer that left its fragments no free site, and 3 more layers gave no value. The 10 chances that a precursor reacts at a collision were 4.2 decades off, too high in 8, which misses, and is no better than guessing one value for all (rev-vdW-DF2 was 4.0 decades off, too high in 8, and misses). About half of those references are our estimates from the dose that saturates a face, whereas the calculation is for its best site. The 12 chances that H₂ or CH₄ reacts at a collision with a metal were 1.6 decades off, too high in 12, which passes (rev-vdW-DF2 was 1.0 decades off, too high in 10, and passes). The 43 full layers' densities were 27% off, which misses. On metals the outcome was right for 42 of 43 molecules that react on heating, and 18 of 27 that leave whole, which misses. Another 5 of its slowest cases hadn't ended. No rate was checked for a precursor of Mo, Ru or Hf, on a native oxide, or for any precursor on a layer.", "In r²SCAN+rVV10, 39 bound states moved by 0.02 eV on average (1% of the binding), and by 0.2 eV at most. The tops of 34 fastest reactions moved by 0.11 eV (11% of the barrier): four were lower by 0.1 to 0.5 eV, and three were higher, the worst by 0.8 and 1.2 eV. Once a slower reaction's top fell by 0.5 eV, which made it the fastest. Both searches share their potentials and their rules for sites, so they can miss the same path.", "Outside the rates, energies are electronic ones, extrapolated to no smearing, with no zero-point, thermal or entropy terms and no spin–orbit coupling. They hold for this slab and coverage, and the slab's size wasn't varied for this case.", "The face is one ideal slab, without steps, defects or impurities other than any that its description names, and it carries one such molecule in each cell.", "These are calculated steps on ideal slabs, and no forecast of whether or where a film grows, even where the methods agree. A rule that we built on such steps called 22 of 50 published cases of selective deposition rightly (44%), where always saying “no selectivity” gets 25."], "binding": {"value": {"quantity": "adsorption energy, which is negative where it binds. With its sign turned it's the barrier to desorption, if none lies in the way of adsorption", "eV": {"r²SCAN+rVV10": -1.05, "optB88-vdW": -0.91, "rev-vdW-DF2": -0.85, "RPBE": 0.41}, "agreement": "The slab's 3 methods with dispersion agree on the sign, and span 0.20 eV, or 19% of r²SCAN+rVV10's value. RPBE, without dispersion, has the opposite sign to r²SCAN+rVV10."}, "relaxed_poses_above_the_lowest_in_r²SCAN+rVV10_eV": "0.00, 0.00, 0.01, 0.01, 0.01, 0.02. These are the relaxations' own energies, before any search for a lower magnetic state.", "held_by": "1 bond between its O and the face's Mo", "shortest_distances_Å": {"its O to the face's Mo": 2.32}, "its_most_stretched_bond": "Si–O, by 3%", "states": {"the surface alone": {"bonded_neighbours_Å": {"Mo49": "10 Mo at 2.65 to 3.15", "Mo61": "10 Mo at 2.65 to 3.15"}, "bader_charges_e": {"Mo49": -0.07, "Mo61": -0.07}, "work_function_eV": 4.74, "d_band_centres_from_the_fermi_level_eV": {"Mo49": -0.34, "Mo61": -0.34}, "dipole_e_Å": 0.08}, "the free molecule": {"bonded_neighbours_Å": {"Si65": "O79 1.65, C66 1.86, C70 1.87, C74 1.87", "H68": "C66 1.09", "O79": "C78 1.41, Si65 1.65"}, "bader_charges_e": {"Si65": 3.05, "H68": 0.01, "O79": -1.42}, "homo_lumo_gap_eV": {"r²SCAN+rVV10": 6.26}}, "the bound molecule": {"bonded_neighbours_Å": {"Mo49": "O79 2.32, 10 Mo at 2.72 to 3.19", "Mo61": "10 Mo at 2.67 to 3.18", "Si65": "O79 1.71, C66 1.85, C70 1.85, C74 1.86", "H68": "C66 1.11", "O79": "C78 1.44, Si65 1.71, Mo49 2.32"}, "bader_charges_e": {"Mo49": 0.17, "Mo61": 0.03, "Si65": 3.03, "H68": -0.01, "O79": -1.41, "sum over the atoms from the gas": -0.11}, "work_function_eV": 3.44, "dipole_e_Å": 0.87}}, "vibrations": {"method": "r²SCAN+rVV10, harmonic, with imaginary wavenumbers written as negative", "moving_atoms": "C4H12OSi", "zero_point_energy_less_the_reactants_eV": -0.02, "wavenumbers_per_cm": [3110, 3097, 3095, 3079, 3076, 3064, 3022, 3017, 2998, 2938, 2834, 2777, 1493, 1468, 1460, 1449, 1447, 1437, 1434, 1416, 1401, 1280, 1275, 1218, 1184, 1131, 1009, 863, 853, 837, 763, 750, 706, 693, 682, 664, 609, 356, 290, 281, 249, 222, 214, 185, 179, 151, 146, 132, 121, 98, 63, 53, 41, 14]}, "positions_Å": "Mo49 3.64 5.15 12.69; Mo61 0.89 5.13 12.63; Si65 2.76 4.73 16.21; C66 1.08 5.03 15.48; H67 0.29 5.02 16.24; H68 0.80 4.23 14.76; H69 1.04 6.02 15.00; C70 3.01 2.95 16.68; H71 4.02 2.77 17.06; H72 2.30 2.65 17.46; H73 2.86 2.30 15.81; C74 3.02 5.90 17.63; H75 3.93 5.72 18.19; H76 2.18 5.81 18.32; H77 3.04 6.93 17.27; C78 5.24 5.32 15.46; O79 3.90 5.11 15.00; H80 5.35 5.02 16.51; H81 5.51 6.37 15.35; H82 5.93 4.67 14.88"}, "reactions": [{"sort": "scission of one of its C–H bonds", "equation": "SiMe₃(OMe) → C₄H₁₁OSi* + H*, by C–H scission", "reacting_bonds": {"where_the_path's_search_began": "at a C bonded to three H and one O, over one Mo atom", "bonds_to_break": ["C78–H82"], "pairs_that_the_search_drew_together": ["H82–Mo53", "C78–Mo53"]}, "outcome": "One saddle was found on the path.", "values": [{"quantity": "barrier, from the bound molecule to the highest saddle", "eV": {"r²SCAN+rVV10": 0.46, "optB88-vdW": 0.47, "rev-vdW-DF2": 0.41, "RPBE": 0.46}, "agreement": "The slab's 3 methods with dispersion span 0.06 eV, or 13% of r²SCAN+rVV10's value."}, {"quantity": "energy of the highest saddle, from the reactants apart", "eV": {"r²SCAN+rVV10": -0.59, "optB88-vdW": -0.44, "rev-vdW-DF2": -0.43, "RPBE": 0.87}, "agreement": "The slab's 3 methods with dispersion agree on the sign, and span 0.16 eV, or 27% of r²SCAN+rVV10's value. RPBE, without dispersion, has the opposite sign to r²SCAN+rVV10."}, {"quantity": "reaction energy with all the products on the surface, from the reactants apart", "eV": {"r²SCAN+rVV10": -2.06, "optB88-vdW": -1.79, "rev-vdW-DF2": -1.78, "RPBE": -0.4}, "agreement": "The slab's 3 methods with dispersion agree on the sign, and span 0.28 eV, or 14% of r²SCAN+rVV10's value. RPBE, without dispersion, has the same sign as r²SCAN+rVV10."}], "states": [{"state": "the path's start", "is": "a minimum", "energy_eV": -1.05, "lengths_Å": {"C78–H82": 1.11, "H82–Mo53": 2.37, "C78–Mo53": 3.1}, "bonded_neighbours_Å": {"Mo53": "10 Mo at 2.64 to 3.17", "C78": "H81 1.09, H80 1.09, H82 1.11, O79 1.44", "H82": "C78 1.11"}, "bader_charges_e": {"Mo53": -0.04, "C78": 0.48, "H82": -0.01, "sum over the atoms from the gas": -0.11}, "work_function_eV": 3.44, "dipole_e_Å": 0.87, "other_bonds_since_the_reactants": "Mo49–O79 formed"}, {"state": "the saddle", "is": "a saddle", "energy_eV": -0.59, "lengths_Å": {"C78–H82": 1.45, "H82–Mo53": 1.83, "C78–Mo53": 2.38}, "imaginary_wavenumber_per_cm": 1123, "bonded_neighbours_Å": {"Mo53": "H82 1.83, C78 2.38, 10 Mo at 2.68 to 3.18", "C78": "H80 1.09, H81 1.10, O79 1.44, Mo53 2.38", "H82": "Mo53 1.83"}, "bader_charges_e": {"Mo53": 0.18, "C78": 0.24, "H82": -0.14, "sum over the atoms from the gas": -0.43}, "work_function_eV": 3.61, "dipole_e_Å": 0.76, "other_bonds_since_the_reactants": "Mo49–O79 formed"}, {"state": "the path's end", "is": "a minimum", "energy_eV": -2.06, "lengths_Å": {"C78–H82": 2.84, "H82–Mo53": 2.04, "C78–Mo53": 2.27}, "bonded_neighbours_Å": {"Mo53": "H82 2.04, C78 2.27, 10 Mo at 2.67 to 3.21", "C78": "H80 1.10, H81 1.12, O79 1.47, Mo53 2.27, Mo54 2.41", "H82": "Mo56 1.92, Mo52 2.03, Mo53 2.04"}, "bader_charges_e": {"Mo53": 0.33, "C78": -0.01, "H82": -0.5, "sum over the atoms from the gas": -1.05}, "work_function_eV": 3.73, "dipole_e_Å": 0.69, "other_bonds_since_the_reactants": "Mo49–O79, Mo52–H82, Mo54–C78 and Mo56–H82 formed"}], "vibrations_at_its_top": {"method": "r²SCAN+rVV10, harmonic, with imaginary wavenumbers written as negative", "moving_atoms": "C4H12MoOSi", "zero_point_energy_less_the_reactants_eV": -0.17, "wavenumbers_per_cm": [3110, 3098, 3096, 3079, 3077, 3047, 3043, 3020, 3000, 2965, 2954, 1678, 1456, 1450, 1440, 1436, 1433, 1426, 1420, 1280, 1275, 1260, 1217, 1141, 947, 860, 855, 842, 771, 758, 742, 731, 690, 682, 669, 640, 595, 407, 328, 278, 243, 213, 207, 199, 175, 174, 157, 153, 144, 137, 122, 108, 86, 51, 30, 26, -1130]}, "positions_Å": {"the saddle": "Mo49 3.59 5.16 12.69; Mo53 6.35 5.10 12.65; Si65 3.30 4.53 16.26; C66 1.53 4.97 15.97; H67 0.97 4.88 16.91; H68 1.04 4.30 15.25; H69 1.42 6.00 15.62; C70 3.54 2.72 16.59; H71 4.59 2.45 16.68; H72 3.04 2.42 17.52; H73 3.11 2.12 15.78; C74 4.02 5.60 17.61; H75 5.05 5.35 17.85; H76 3.43 5.49 18.52; H77 3.99 6.65 17.32; C78 5.61 4.98 14.91; O79 4.18 4.90 14.84; H80 5.98 4.39 15.76; H81 5.92 6.02 15.05; H82 6.07 3.93 14.04", "the path's end": "Mo49 3.56 5.16 12.66; Mo52 4.52 2.57 12.59; Mo53 6.38 5.19 12.66; Mo54 5.43 7.68 12.64; Mo56 7.27 2.56 12.59; Si65 3.61 5.01 16.28; C66 1.77 4.86 16.22; H67 1.37 4.60 17.20; H68 1.45 4.08 15.52; H69 1.30 5.80 15.91; C70 4.45 3.38 16.59; H71 5.54 3.46 16.50; H72 4.22 3.02 17.59; H73 4.11 2.63 15.87; C74 4.15 6.33 17.48; H75 5.24 6.42 17.54; H76 3.78 6.10 18.48; H77 3.74 7.30 17.19; C78 5.42 6.13 14.48; O79 4.09 5.56 14.74; H80 6.14 5.70 15.19; H81 5.35 7.21 14.78; H82 5.98 3.47 13.69"}}, {"sort": "scission of its Si–OMe bond", "equation": "SiMe₃(OMe) → SiMe₃* + OMe*", "reacting_bonds": {"where_the_path's_search_began": "over one Mo atom", "bonds_to_break": ["Si65–O79"], "pairs_that_the_search_drew_together": ["Si65–Mo50", "O79–Mo50"]}, "outcome": "One saddle was found on the path. The product has a lower form, which a learned potential found and DFT relaxed, and the way to it wasn't calculated. The reaction energy is that form's.", "values": [{"quantity": "barrier, from the bound molecule to the highest saddle", "eV": {"r²SCAN+rVV10": 0.39, "optB88-vdW": 0.54, "rev-vdW-DF2": 0.42, "RPBE": 0.78}, "agreement": "The slab's 3 methods with dispersion span 0.15 eV, or 38% of r²SCAN+rVV10's value."}, {"quantity": "energy of the highest saddle, from the reactants apart", "eV": {"r²SCAN+rVV10": -0.66, "optB88-vdW": -0.37, "rev-vdW-DF2": -0.43, "RPBE": 1.18}, "agreement": "The slab's 3 methods with dispersion agree on the sign, and span 0.29 eV, or 44% of r²SCAN+rVV10's value. RPBE, without dispersion, has the opposite sign to r²SCAN+rVV10."}, {"quantity": "reaction energy with all the products on the surface, from the reactants apart", "eV": {"r²SCAN+rVV10": -2.18, "optB88-vdW": -1.86, "rev-vdW-DF2": -1.93, "RPBE": -0.3}, "agreement": "The slab's 3 methods with dispersion agree on the sign, and span 0.32 eV, or 15% of r²SCAN+rVV10's value. RPBE, without dispersion, has the same sign as r²SCAN+rVV10."}], "states": [{"state": "the saddle", "is": "a saddle", "energy_eV": -0.66, "lengths_Å": {"Si65–O79": 1.78, "Si65–Mo50": 3.05, "O79–Mo50": 2.19}, "imaginary_wavenumber_per_cm": 109, "bonded_neighbours_Å": {"Mo50": "O79 2.19, 10 Mo at 2.64 to 3.20", "Si65": "O79 1.78, C74 1.88, C70 1.90, C66 1.94, Mo49 2.94, Mo61 3.11", "O79": "C78 1.44, Si65 1.78, Mo50 2.19"}, "bader_charges_e": {"Mo50": 0.19, "Si65": 2.71, "O79": -1.39, "sum over the atoms from the gas": -0.41}, "work_function_eV": 3.66, "dipole_e_Å": 0.73, "other_bonds_since_the_reactants": "Mo49–Si65, Mo49–C66, Mo49–H69, Mo61–Si65 and Mo61–H77 formed"}, {"state": "the settled product", "bonded_neighbours_Å": {"Mo50": "O79 2.14, 10 Mo at 2.63 to 3.17", "Si65": "C66 1.90, C70 1.92, C74 1.92, Mo53 2.61, Mo54 2.77, Mo49 2.78", "O79": "C78 1.43, Mo50 2.14, Mo51 2.20, Mo62 2.20"}, "bader_charges_e": {"Mo50": 0.24, "Si65": 1.83, "O79": -1.23}, "work_function_eV": 3.7, "dipole_e_Å": 0.7}]}], "rates": {"about": "Rates are by transition-state theory, from each named method's energies on r²SCAN+rVV10's structures, with a value for each temperature. The spread is the range of the methods' logarithms. rev-vdW-DF2 and optB88-vdW are close kin, so their agreement shows little. Gases are ideal, with their translation, rigid rotation, symmetry number and spin. Calculated vibrations are r²SCAN+rVV10's harmonic ones, of the whole molecule and of the surface's light atoms that it engages. A small imaginary one counts as real, and any under 50 cm⁻¹ is raised to that. Estimated vibrations come from a rule of ours, which turns a gas's rigid motions into soft vibrations and is fitted to calculated ones, so their prefactors are only typical ones. On 919 calculated states, most of them outside that fit, it misses the free energy's thermal part by 12% on average (about 13-fold in a rate at 280 °C), and by far more with bulky ligands, so it's shifted to match a like calculated state where there is one. Every site is taken to cover 0.2 nm², to match the calculated one, to ignore its neighbours and to trap each molecule that strikes it while it's empty. Desorption follows from that by detailed balance. “At once” marks a constant over kT/h, about 10¹³ s⁻¹, where this theory fails and no spread is given. A reaction's rate is how fast an unreacted site is converted for good, if that were its only reaction. A product can fall back until its by-product leaves, or until a further step uses it up, which is assumed to take a second. Only the time that a site spends unreacted is counted, so a rate can exceed that step's. An H atom that splits off an arriving molecule on a metal is assumed not to return. The rate includes the wait for a molecule, so it can't exceed the collisions, and methods that all reach that limit may still differ on the barrier. Tunnelling, other conformers and a weakly bound molecule's free gliding are left out, so the spread isn't the whole error. These are single steps on an ideal face, and not rates of growth.", "celsius": [150, 250, 350, 450], "gas_pressure_Pa": 10, "log10_collisions_with_a_site_per_second": [4.4, 4.4, 4.3, 4.3], "the_whole_molecule": {"vibrations": "calculated", "entropy_of_adsorption_J_per_mol_K_at_250_C_and_1_bar": -189, "desorption": {"log10_prefactor_per_second_at_250_C": 18.0, "arrhenius_activation_energy_eV_at_250_C": {"r²SCAN+rVV10": 0.99, "rev-vdW-DF2": 0.79, "optB88-vdW": 0.86}, "log10_rate_constant_per_second": {"r²SCAN+rVV10": [6.1, 8.4, 9.9, 11.0], "rev-vdW-DF2": [8.5, 10.4, 11.6, 12.4], "optB88-vdW": [7.8, 9.7, 11.0, 12.0], "spread": [2.4, 2.0, 1.7, 1.4]}}, "log10_share_of_sites_taken_if_it_did_not_react": {"r²SCAN+rVV10": [-1.7, -4.1, -5.6, -6.7], "rev-vdW-DF2": [-4.1, -6.0, -7.3, -8.1], "optB88-vdW": [-3.4, -5.4, -6.7, -7.7], "spread": [2.4, 1.9, 1.7, 1.4]}}, "reactions": [{"equation": "SiMe₃(OMe) → C₄H₁₁OSi* + H*, by C–H scission", "note": "By r²SCAN+rVV10 at 350 °C its H could return within a second, so its rate holds only if that H is carried off.", "vibrations": "calculated and estimated", "over_its_transition_state_from_the_bound_molecule": {"log10_prefactor_per_second_at_250_C": 12.7, "arrhenius_activation_energy_eV_at_250_C": {"r²SCAN+rVV10": 0.34, "rev-vdW-DF2": 0.29, "optB88-vdW": 0.35}, "log10_rate_constant_per_second": {"r²SCAN+rVV10": [8.7, 9.5, 10.0, 10.4], "rev-vdW-DF2": [9.3, 9.9, 10.4, 10.7], "optB88-vdW": [8.6, 9.4, 9.9, 10.3], "spread": [0.7, 0.5, 0.5, 0.4]}}, "log10_reverse_rate_constant_per_second": {"r²SCAN+rVV10": [-3.2, 0.1, 2.3, 3.9], "rev-vdW-DF2": [-1.7, 1.3, 3.3, 4.8], "optB88-vdW": [-1.7, 1.3, 3.3, 4.8], "spread": [1.5, 1.2, 1.0, 0.9]}, "log10_chance_that_a_colliding_molecule_reacts_before_it_leaves": {"r²SCAN+rVV10": [0.0, 0.0, -0.3, -0.7], "rev-vdW-DF2": [-0.1, -0.6, -1.2, -1.7], "optB88-vdW": [-0.1, -0.5, -1.2, -1.7], "spread": [0.1, 0.6, 0.9, 1.0]}, "log10_rate_per_site_per_second_if_it_were_the_only_reaction": {"r²SCAN+rVV10": [4.4, 4.3, 4.0, 3.6], "rev-vdW-DF2": [4.3, 3.8, 3.1, 2.6], "optB88-vdW": [4.3, 3.8, 3.1, 2.6], "spread": [0.1, 0.5, 0.9, 1.0]}}, {"equation": "SiMe₃(OMe) → SiMe₃* + OMe*", "note": "By r²SCAN+rVV10 at 450 °C its product mostly falls back, so its rate rests on the assumed further step, and would be higher if that is quicker, as when its parts move apart on the metal or one of them desorbs.", "vibrations": "calculated", "over_its_transition_state_from_the_bound_molecule": {"log10_prefactor_per_second_at_250_C": 10.8, "log10_rate_constant_per_second": {"r²SCAN+rVV10": [6.6, 7.4, 8.0, 8.3], "rev-vdW-DF2": [6.2, 7.1, 7.7, 8.1], "optB88-vdW": [4.7, 5.9, 6.7, 7.2], "spread": [1.9, 1.5, 1.3, 1.1]}}, "log10_rate_per_site_per_second_if_it_were_the_only_reaction": {"r²SCAN+rVV10": [4.3, 3.3, 2.2, 0.3], "rev-vdW-DF2": [2.1, 1.1, 0.2, -1.5], "optB88-vdW": [1.4, 0.5, -0.3, -2.0], "spread": [2.9, 2.8, 2.5, 2.3]}}]}, "run_times": ["placing of the adsorbate's starts, by geometry alone: 4 s on 4 vCPUs (Intel Xeon).", "relaxations with a learned potential, and not DFT, 2 runs (82 atoms): 1 to 30 s each on one shared H100.", "anneals by molecular dynamics, and relaxations with a learned potential, and not DFT, 3 runs (82 atoms): 33 to 66 s each on one shared H100.", "search for poses with the learned potential PET-MAD-S 1.6.0 and D3 (82 atoms): 974 s on 16 vCPUs (AMD EPYC).", "r²SCAN+rVV10 relaxation, with the learned potential PET-MAD choosing the steps, 9 runs (64 to 82 atoms): 94 to 411 s each on 16 vCPUs (AMD EPYC).", "r²SCAN+rVV10 single point, with a search for lower electronic states, 10 runs (64 to 82 atoms): 630 to 1,023 s each on 16 vCPUs (AMD EPYC).", "r²SCAN+rVV10 relaxation of a molecule in the DFT code, with the learned potential PET-MAD choosing the steps (18 atoms): 22 s on 8 vCPUs (AMD EPYC).", "r²SCAN+rVV10 single point of a molecule in the DFT code, with a search for lower electronic states (18 atoms): 29 s on 8 vCPUs (AMD EPYC).", "search for the step's paths with the learned potential PET-MAD and D3(BJ), 2 runs (82 atoms): 1,472 to 2,817 s each on 16 vCPUs (AMD EPYC, Intel Xeon).", "r²SCAN+rVV10 search for saddles and their ends in the DFT code, with the learned potential PET-MAD choosing the steps, 2 runs (82 atoms): 4,875 to 5,965 s each on 16 vCPUs (AMD EPYC).", "rev-vdW-DF2 single point, with a search for lower electronic states, 3 runs (64 to 82 atoms): 327 to 539 s each on 16 vCPUs (AMD EPYC).", "optB88-vdW single point, with a search for lower electronic states, 3 runs (64 to 82 atoms): 302 to 514 s each on 16 vCPUs (AMD EPYC).", "RPBE single point, with a search for lower electronic states, 3 runs (64 to 82 atoms): 357 to 559 s each on 16 vCPUs (AMD EPYC, Intel Xeon).", "rev-vdW-DF2 single point of a molecule in the DFT code, with a search for lower electronic states (18 atoms): 45 s on 8 vCPUs (AMD EPYC).", "optB88-vdW single point of a molecule in the DFT code, with a search for lower electronic states (18 atoms): 34 s on 8 vCPUs (AMD EPYC).", "RPBE single point of a molecule in the DFT code, with a search for lower electronic states (18 atoms): 24 s on 8 vCPUs (AMD EPYC).", "rev-vdW-DF2 single points on 3 structures in the DFT code, with a search for lower electronic states, 2 runs (82 atoms): 1,323 to 1,381 s each on 16 vCPUs (AMD EPYC).", "optB88-vdW single points on 3 structures in the DFT code, with a search for lower electronic states, 2 runs (82 atoms): 1,352 to 1,446 s each on 16 vCPUs (AMD EPYC).", "RPBE single points on 3 structures in the DFT code, with a search for lower electronic states, 2 runs (82 atoms): 1,120 to 1,516 s each on 16 vCPUs (AMD EPYC).", "r²SCAN+rVV10 force constants by finite differences in the DFT code, 9 runs (64 to 82 atoms): 474 to 4,853 s each on 16 vCPUs (AMD EPYC).", "r²SCAN+rVV10 force constants by finite differences in the DFT code (18 atoms): 855 s on 8 vCPUs (AMD EPYC)."]}